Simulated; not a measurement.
{"formula": "Ca2RhAl3", "space_group": "P6_3/mmc", "property": "surface energy and work function", "of": {"face": "(0 0 0 1)", "termination": "half a plane of Rh, with Ca at 0.48 Å beneath it as cut"}, "method": {"name": "r²SCAN on a slab", "program": "dft", "known_error": "In our r²SCAN tests, work functions were 0.2 eV too low on average and up to 0.7 (37 faces of 16 crystals), and five elements' mean surface energies within 21% of measurement; compounds' are untested."}, "notes": ["The surface stress is rough: in our test on one face of a metal, it went from 0.8 to 1.9 N/m with the mesh and the thickness.", "The cut leaves half of one plane on each side, and a face that ends in a whole plane can have very different values.", "The cut breaks 22.3 Ca–Al (3.16 Å), 11.2 Ca–Ca (3.36 Å), 11.2 Ca–Rh (3.25 Å) and 11.2 Rh–Al (2.69 Å) bonds per nm², for the two new faces together.", "The slab is bare and stoichiometric. A learned potential (PET-OMat) chose its cut and starting positions, from which r²SCAN relaxed it. A reconstruction may have been missed, and no other thickness was tried."], "values": {"surface_energy_J_per_m2": 1.27, "work_function_eV": 2.26, "tensile_surface_stress_averaged_over_directions_N_per_m": 1.0, "outer_atoms_move_out_from_slab_middle_A": {"Rh": -0.47}}, "structure": {"cell": {"a": 5.568, "c": 8.801}, "sites": [["Ca", "4f", "1/3", "2/3", 0.0551], ["Rh", "2a", 0, 0, 0], ["Al", "6h", 0.8402, 0.6804, 0.25]], "relaxed_in": "r²SCAN", "starting_structure": "a calculated one from the Open Quantum Materials Database", "slab": {"atoms": 48, "thickness_A": 17.6, "surface_cell": {"a": 5.57, "b": 9.64, "gamma": 90.0}}}, "ground_state": {"method": "r²SCAN", "program": "dft", "energy_above_hull_meV_per_atom": 1, "magnetic_order": "none"}, "notes_on_the_results": {"notes": ["Another cut of this face gives 1.34 J/m², as the mean of its two sides."]}, "run_times": {"this_property": ["The learned potential PET-OMat, first guess at the structure, which DFT may not use (12 atoms): 9 s on 4 vCPUs (AMD EPYC).", "The learned potential PET-OMat, screening and relaxations of candidate slabs, 3 runs (at most 112 atoms): from 57 s (1 face) to 4.8 min (12 faces) on 16 vCPUs (AMD EPYC), summing to 7.2 min.", "r²SCAN relaxation in a fixed cell, 6 runs (cell with vacuum): from 19 s (24 atoms, 49 k-points, 4 steps) to 2.7 min (72 atoms, 16 k-points, 5 steps) on 16 vCPUs, summing to 9.0 min.", "r²SCAN single point, 10 runs: from 20 s (24 atoms, 100 k-points, cell with vacuum) to 2.3 min (72 atoms, 30 k-points, cell with vacuum) on 16 vCPUs, summing to 11 min.", "r²SCAN single point (12 atoms, 800 k-points): 19 s on 4 vCPUs (AMD EPYC).", "Together these used 7.2 vCPU-hours.", "These runs were for 6 cuts of its faces together."]}}